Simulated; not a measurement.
{"formula": "Zr2Nb2C3", "space_group": "C2/m", "property": "core-level shift in X-ray photoemission", "of": {"line": "C 1s", "reference": "graphite, in space group 194"}, "method": {"name": "r²SCAN without spin–orbit coupling, with a core electron lifted to the Fermi level on one atom in a supercell of 42 atoms, and the valence electrons relaxed (ΔSCF). Our own script subtracts the reference crystal's result", "program": "VASP 6.6.1", "known_error": "In our tests on 43 lines of metals it missed the measured shifts by 0.3 eV on average, and Pd's and Pt's in intermetallics were about 0.6 too high."}, "notes": ["The sites of C are numbered as the structure lists them, and a value without a site is the mean over its atoms.", "A positive shift is a higher binding energy than the reference's. The initial-state part is from the level's depth in the ground state, and the screening part is positive where the hole is screened less well than in the reference. Satellites, vibrations and surfaces are left out.", "The level's depth is from the crystal's own cell, and the screening part from two runs of the supercell with the same settings, with the hole and without. There the hole's atom is a species of its own, and the others may have softer PAW files.", "The reference was calculated at its measured structure."], "values": {"binding_energy_from_the_fermi_level_eV": 282.18, "binding_energy_shift_eV": -2.22, "initial_state_part_eV": -0.96, "screening_part_eV": -1.26, "binding_energy_from_the_fermi_level_by_site_eV": {"C1": 281.95, "C2": 282.29}, "binding_energy_shift_by_site_eV": {"C1": -2.45, "C2": -2.11}, "initial_state_part_by_site_eV": {"C1": -1.16, "C2": -0.86}, "screening_part_by_site_eV": {"C1": -1.29, "C2": -1.25}, "counted_from": "the Fermi level", "reference_counted_from": "the Fermi level"}, "structure": {"cell": {"a": 10.967, "b": 3.273, "c": 5.547, "beta": 104.03}, "sites": [["Zr", "4i", 0.3804, 0, 0.1378], ["Nb", "4i", 0.1404, 0, 0.3539], ["C", "2a", 0, 0, 0], ["C", "4i", 0.2509, 0, 0.7458]], "relaxed_in": "r²SCAN", "starting_structure": "a calculated one from the Open Quantum Materials Database"}, "ground_state": {"method": "r²SCAN", "program": "our DFT code", "energy_above_hull_meV_per_atom": 0, "magnetic_order": "none"}, "run_times": {"this_property": ["VASP, r²SCAN ground state with its core levels, 2 runs: 23 s (4 atoms, 7,290 k-points) and 2.3 min (7 atoms, 972 k-points) on 16 vCPUs (AMD EPYC).", "VASP, r²SCAN ΔSCF core-level binding energy from a ground state and a core-hole run, 3 runs: from 6.3 min (96 atoms, 48 k-points) to 8.5 min (42 atoms, 45 k-points) on 16 vCPUs, summing to 23 min.", "Together these used 6.9 vCPU-hours.", "Its runs, timed or not, include those on its reference."]}}